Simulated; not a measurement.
{"formula": "BaMn2P2", "space_group": "I4/mmm", "property": "relaxed structure and ground state", "method": {"name": "BEEF-vdW", "program": "VASP 6.6.1", "in_general": "The crystal is relaxed with density functional theory in VASP, a plane-wave PAW code, using BEEF-vdW, a nonlocal van der Waals functional that was trained on molecules, solids and surfaces, with spin. DFT starts from a learned potential's guess (PET-MAD or PET-OMat) where that lies near the starting structure, and from the starting structure too where the guess goes far. A few collinear magnetic orders are tried wherever a moment survives, and the relaxation keeps the starting symmetry unless such an order lowers it. All this is at 0 K, for perfectly ordered crystals, without zero-point energy, spin–orbit coupling or a Hubbard U. VASP gives the energies, forces and stresses, and our own optimiser moves the atoms and the cell, with the stress corrected for the finite cutoff."}, "structure": {"cell": {"a": 4.005, "c": 12.973}, "sites": [["Ba", "2a", 0, 0, 0], ["Mn", "4d", 0, 0.5, 0.25], ["P", "4e", 0, 0, 0.353]], "relaxed_in": "BEEF-vdW", "starting_structure": "a measured one from the Crystallography Open Database", "before_relaxation": {"space_group": "I4/mmm", "cell": {"a": 4.037, "c": 13.061}, "sites": [["Ba", "2a", 0, 0, 0], ["Mn", "4d", 0, 0.5, 0.25], ["P", "4e", 0, 0, 0.357]]}}, "values": {"volume_Å3_per_atom": 20.81, "density_g_per_cm3": 4.93, "formation_energy_eV_per_atom": -0.858, "band_gap_eV": 0.17, "least_direct_gap_eV": 0.25, "magnetic_order": "antiferromagnetic", "net_spin_moment_μB_per_formula_unit": 0.0, "largest_atomic_spin_moment_μB": 3.27}, "measured": ["The calculation began from the structure of COD 7221162 (Zeitschrift fuer Naturforschung, Teil B. Anorganische Chemie, Organische Chemie (33,1978-41,1986) 35 141 1980)."], "notes_on_the_results": {"notes": ["Relaxed BaMn₂P₂: space group I4/mmm, 5 atoms in the primitive cell, 20.81 Å³ per atom, 4.93 g/cm³", "Neighbours: Ba has 8 P at 3.41 Å [BaP₈ cube]. Mn has 4 P at 2.41 Å and 4 Mn at 2.83 Å [MnP₄ tetrahedron]. P has 4 Mn at 2.41 Å and 4 Ba at 3.41 Å. The shortest Ba–Mn distance is 3.81 Å.", "Formation energy: −0.858 eV per atom, from bcc Ba (space group Im-3m), α-Mn (space group I-43m, taken as ferrimagnetic, unlike the real metal) and black P (space group Cmce; measured enthalpies usually start from red P or else from white P, which lies higher).", "Magnetism: antiferromagnetic, with no net moment. Spins are opposed in all of the Mn–Mn pairs at 2.83 Å and in none at 4.00 Å. The spins form alternating (101) layers, 1.9 Å apart. The moments within atomic spheres, whose radii are about 0.4 of each atom's shortest bond and so grow with it, are Mn ±3.27 μB.", "This is the lowest state found from 23 collinear starts. On one structure close to the final one, rougher runs with fewer k-points give the states these energies in meV per Mn, by the share of Mn–Mn pairs that are opposed: this order (all at 2.83 Å and all at 6.49 Å), −384; all at 2.83 Å and none at 6.49 Å, −361; half at 2.83 Å and none at 6.49 Å, −236; half at 2.83 Å and half at 6.49 Å, −191; parallel, 0. With each relaxed and with the full k-points, this state lies 177 meV per Mn below parallel spins. The list leaves out further states, from +5.0 up.", "Band gap (BEEF-vdW): 0.17 eV, indirect, from a point near k = (0.04, 0.04, 0) to a point near k = (0, 0, 0.5). At their nearest, the two edges' k-points lie 0.26 Å⁻¹ apart. The least direct gap is 0.25 eV, at a point near k = (0, 0, 0.54). Here k is in the reciprocal axes of the conventional cell."]}, "run_times": {"this_calculation": ["The learned potential PET-OMat, first guess at the structure, which DFT may not use (5 atoms): 7 s on 4 vCPUs (AMD EPYC).", "VASP, BEEF-vdW single point, 30 runs: from 22 s (5 atoms, 243 k-points, light settings) to 3.9 min (10 atoms, 144 k-points, spin-polarised, light settings) on 16 vCPUs, summing to 48 min.", "VASP, BEEF-vdW single point, 3 runs (20 atoms, spin-polarised): from 3.6 min (72 k-points, light settings) to 5.6 min (128 k-points) on 32 vCPUs (AMD EPYC), summing to 14 min.", "The learned potential PET-OMat, finite-difference Hessian to precondition DFT's relaxation, 8 runs: from 9 s (5 atoms) to 15 s (10 atoms) on 4 vCPUs (AMD EPYC), summing to 84 s.", "VASP, BEEF-vdW relaxation, 7 runs (spin-polarised): from 2.9 min (5 atoms, 243 k-points, 5 steps) to 20 min (10 atoms, 120 k-points, 8 steps) on 16 vCPUs, summing to 62 min.", "VASP, BEEF-vdW relaxation (20 atoms, 64 k-points, spin-polarised, 6 steps): 16 min on 32 vCPUs (Intel Xeon).", "VASP, BEEF-vdW single point with band energies (5 atoms, 512 k-points, bands at 161 k-points, spin-polarised): 2.3 min on 16 vCPUs (AMD EPYC).", "Together these used 46 vCPU-hours."]}}